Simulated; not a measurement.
{"formula": "Ca2AuN", "space_group": "R3m", "property": "elastic stiffness", "method": {"name": "r²SCAN, from the stresses under strains of about 1% with the atoms relaxed, at 0 K", "program": "dft", "known_error": "In our tests of r²SCAN on semiconductors and insulators without moments, the bulk modulus was typically 6% from the measured one (167 crystals), and the shear modulus 4%, mostly too high (57)."}, "notes": ["The constants are the independent ones, in Voigt's notation, with x along a and y in the plane of a and b.", "The first three moduli are a polycrystal's, as Hill's means of Reuss's and Voigt's bounds, and they give the sound speeds and the Debye temperature. The hydrostatic bulk modulus is a single crystal's, in the limit of zero pressure. The minimum conductivity is Cahill's estimate of what vibrations alone would carry in the same solid fully disordered, at high temperature, and isn't the crystal's.", "An elastically stable crystal can still have unstable vibrations.", "The values leave out spin–orbit coupling.", "The remaining notes are on the crystal's structure and ground state.", "With spin–orbit coupling a gap in r²SCAN is usually too narrow, so it needn't be nearer the real one than the gap without."], "structure": {"cell": {"a": 3.621, "c": 21.255}, "sites": [["Ca", "3a", 0, 0, 0], ["Ca", "3a", 0, 0, 0.2167], ["Au", "3a", 0, 0, 0.4414], ["N", "3a", 0, 0, 0.6074]], "relaxed_in": "r²SCAN", "starting_structure": "a calculated one from the Alexandria database"}, "values": {"bulk_modulus_GPa": 60.9, "shear_modulus_GPa": 32.1, "young_modulus_GPa": 81.8, "poisson_ratio": 0.28, "elastically_stable": true, "elastic_constants_GPa": {"C11": 105, "C12": 41.5, "C13": 35.5, "C33": 113, "C44": 29.5, "C14": 0.4}, "density_g_per_cm3": 6.01, "hydrostatic_bulk_modulus_GPa": 60.9, "bulk_modulus_bounds_GPa": [60.9, 60.9], "shear_modulus_bounds_GPa": [31.9, 32.2], "universal_anisotropy_index": 0.05, "bulk_over_shear_modulus": 1.9, "young_moduli_along_x_y_z_GPa": [84.1, 84.1, 96.1], "linear_compressibilities_along_x_y_z_per_TPa": [5.52, 5.52, 5.37], "longitudinal_sound_speed_km_per_s": 4.15, "transverse_sound_speed_km_per_s": 2.31, "mean_sound_speed_km_per_s": 2.57, "debye_temperature_K": 282, "minimum_lattice_thermal_conductivity_W_per_m_K": 0.66}, "ground_state": {"method": "r²SCAN", "program": "dft", "energy_above_hull_meV_per_atom": 24, "magnetic_order": "none"}, "notes_on_the_results": {"notes": ["The remaining notes are on the crystal's structure and ground state.", "The crystal lies 24 meV per atom above another structure of this formula, a measured one (COD 1510065) in space group Cmcm.", "At its size, the gap in r²SCAN is typically 20 to 40% too narrow, by our tests, and can be under half the real one."]}, "run_times": {"this_property": ["r²SCAN relaxation in a fixed cell for the elastic constants, 4 runs (4 atoms, 722 k-points, 3 steps): 13 to 18 s each on 16 vCPUs (Intel Xeon), summing to 59 s."]}}